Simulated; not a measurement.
{"formula": "K3NpO4", "space_group": "P2/c", "property": "relaxed structure and formation energy", "method": {"name": "r²SCAN", "program": "dft", "known_error": "On compounds of Pa to Cm in our tests, with or without rVV10, it missed over 50 measured formation enthalpies by 0.07 to 0.08 eV per atom and 147 volumes by 2.2% on average."}, "notes": ["A learned potential took the relaxation's first steps, and DFT finished it. No distortion of lower symmetry was looked for, except any that an order of spins or orbitals brings, so the crystal may be unstable against one.", "The values with spin–orbit coupling rest on a further run, with no atom moved and the spins started along c. All the others leave it out. With Pa to Cm we haven't tested the coupling's effect on the formation energy against measurement, and it can differ much between functionals and between programs.", "The hull is built from a list of measured and predicted phases of these elements, in the same method. Most of those were relaxed by a learned potential and then loosely by DFT, which in a few left the potential's cell as it was.", "In our tests the cohesive energies of Th to Cm missed by up to 1 eV per atom.", "A label such as K1 counts that element's sites, in the structure's order.", "The formation energy is relative to bcc K, α-Np and O₂ molecules.", "A partly filled 5f shell has several states in r²SCAN, and a calculation can end in one that is up to 0.1 eV per atom above the lowest, with another gap and another ranking of the magnetic orders.", "The moments on neptunium are the spins alone, without the orbital moment, which opposes the spin and is usually as large or larger. The real moments on neptunium, and their order, may be quite different, or they may vanish.", "Neptunium has no stable isotope, so this crystal is radioactive.", "With spin–orbit coupling a gap in r²SCAN is usually too narrow, so it needn't be nearer the real one than the gap without.", "r²SCAN can choose the wrong magnetic order, or give one to a crystal that really has none."], "caution": "Some of these results are doubtful; see the notes after them.", "values": {"formation_energy_eV_per_atom": -2.471, "energy_above_hull_meV_per_atom": 0, "cohesive_energy_eV_per_atom": 4.75, "band_gap_eV": 1.19, "gap_is_direct": false, "least_direct_gap_eV": 1.2, "density_g_per_cm3": 4.87, "volume_Å3_per_atom": 17.83, "magnetic_order": "ferromagnetic", "kind_of_order_is_decided_in_this_method": false, "net_moment_μB_per_formula_unit": 2.0, "formation_energy_with_spin_orbit_eV_per_atom": -2.489, "band_gap_with_spin_orbit_eV": 1.09, "dimensions_of_bonding": 3, "is_polar": false, "nearest_neighbours_Å": {"Np–O": 2.05, "K–O": 2.61}, "neighbours": {"K1": "6 O (2 at 2.64, 2 at 2.66 and 2 at 2.94 Å)", "K2": "6 O (2 at 2.61, 2 at 3.02 and 2 at 3.25 Å, the nearest two 160° apart) [KO₆ octahedron, uneven bonds, angles 69 to 103°]", "K3": "6 O (4 at 2.69 and 2 at 2.79 Å)", "Np": "6 O (2 at 2.05, 2 at 2.16 and 2 at 2.35 Å) [NpO₆ octahedron, uneven bonds, angles 76 to 97°]", "O1": "1 Np at 2.05 Å and 5 K (4 at 2.61 to 2.79 and 1 at 3.25 Å)", "O2": "2 Np at 2.16 and 2.35 Å (104° apart) and 4 K at 2.66 to 3.02 Å"}, "shortest_distances_of_other_pairs_Å": {"K–K": 3.56, "Np–Np": 3.56, "K–Np": 3.69}, "lowest_mixture_of_other_formulas": [{"formula": "K4NpO5", "space_group": "P-1", "share_of_atoms": 0.625, "formation_energy_eV_per_atom": -2.373, "structure_is_by_analogy": true}, {"formula": "K2NpO3", "space_group": "C2/c", "share_of_atoms": 0.375, "formation_energy_eV_per_atom": -2.633, "structure_is_by_analogy": true}], "energy_above_that_mixture_meV_per_atom": 0}, "structure": {"cell": {"a": 6.563, "b": 7.388, "c": 6.251, "beta": 109.74}, "sites": [["K", "2e", 0, 0.1206, 0.25], ["K", "2e", 0, 0.63, 0.25], ["K", "2f", 0.5, 0.3846, 0.25], ["Np", "2f", 0.5, 0.8845, 0.25], ["O", "4g", 0.2933, 0.3099, 0.563], ["O", "4g", 0.317, 0.0873, 0.0139]], "relaxed_in": "r²SCAN", "before_relaxation": {"source": "a calculated one from the Alexandria database", "space_group": "P2/c", "cell": {"a": 6.639, "b": 7.508, "c": 6.253, "beta": 109.58}, "sites": [["K", "2e", 0, 0.1218, 0.25], ["K", "2e", 0, 0.6343, 0.25], ["K", "2f", 0.5, 0.3853, 0.25], ["Np", "2f", 0.5, 0.8855, 0.25], ["O", "4g", 0.2941, 0.3087, 0.5655], ["O", "4g", 0.3195, 0.0866, 0.0092]]}}, "notes_on_the_results": {"notes": ["Through its 6 O, Np shares edges with 2 Np. That count leaves out K.", "Learned potentials relaxed some other structures of this formula and put them higher, and DFT didn't calculate them, so one may still be lower. The nearest is in space group Fmmm, and is estimated to lie about 30 meV per atom higher.", "The relaxed crystal is itself among the listed phases, one from Alexandria.", "The magnetic order is undecided, since the lowest states are too close to rank with confidence.", "The band gap is indirect, from a point near k = (0.35, 0, −0.1) to the zone-boundary point k = (0.5, 0.5, 0). Both edges of the gap belong to the majority spin. The least direct gap within one spin lies at the zone-boundary point k = (0.5, 0.5, 0). r²SCAN puts the filled 5f levels of neptunium too high and the empty ones too low, so the real gap may be much wider than r²SCAN's, as it was by 1.5 to 2 eV in our tests of three dioxides. Here k is in the reciprocal axes of the conventional cell."]}, "run_times": {"relaxation_and_ground_state": ["The learned potential PET-OMat, first guess at the structure, which DFT may not use (16 atoms): 9 s on 4 vCPUs (Intel Xeon).", "r²SCAN single point, 13 runs: from 8 s (16 atoms, 24 k-points, light settings) to 1.7 min (32 atoms, 12 k-points, spin-polarised, light settings) on 4 vCPUs (Intel Xeon), summing to 15 min.", "r²SCAN single point, 21 runs (spin-polarised): from 13 s (32 atoms, 12 k-points, light settings) to 5.0 min (64 atoms, 8 k-points, light settings) on 16 vCPUs, summing to 17 min.", "r²SCAN relaxation (16 atoms, 36 k-points, spin-polarised, 7 steps): 81 s on 16 vCPUs (Intel Xeon).", "r²SCAN single point with band energies, 3 runs (16 atoms, spin-polarised): from 19 s (24 k-points, bands at 19 k-points) to 72 s (144 k-points, bands at 88 k-points) on 16 vCPUs, summing to 2.1 min.", "r²SCAN+SOC single point with band energies, 2 runs (16 atoms, 24 k-points): 56 s (bands at 19 k-points) and 7.3 min (with a search for the band edges over many further k-points) on 16 vCPUs (AMD EPYC).", "Together these used 8.5 vCPU-hours."]}}